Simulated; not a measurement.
{"molecule": "Mo(EtCp)2", "what": "The cross section and rate for the ionisation of bis(ethylcyclopentadienyl)molybdenum by electrons, with its polarisability, in the gas", "formula": "C14H18Mo", "ligands": {"EtCp": "ethylcyclopentadienyl"}, "about": "Each species is calculated as one molecule in vacuum, in its lowest form found. Molecules are chosen to fill series, and some have never been made.", "series": ["The ions of M(EtCp)2, in the gas", "The ions of MoX2, in the gas", "The ions of Mo(EtCp)2Hₙ, in the gas", "The ions of Mo(EtCp)₂₋ₙHₙ, in the gas"], "method": {"structure": "The lowest form found of the neutral, a triplet, from starts that the learned potential OrbMol-v2 proposed. It was relaxed in ωB97X-D3(BJ), in PySCF.", "cross_section": "The binary-encounter-Bethe (BEB) model of Kim and Rudd (Phys. Rev. A 50, 3954), a formula with no fitted constant, on the binding and kinetic energies of Hartree–Fock orbitals from PySCF 2.15.1. Those are in def2-TZVP. The level with the largest share (100%) of the orbital that ωB97X-D3(BJ)'s ion lacks is moved to ωB97M-V's vertical ionisation energy, as is any that lies above that, and the others keep Hartree–Fock's energies, which are often too deep. The rates depend strongly on those levels, so they're rougher than the peak. It's the total over all the ions that a collision gives, but leaves out excitation followed by autoionisation. Orbitals of like energies are listed together. Atoms beyond Ne have that basis uncontracted, and SBKJC core potentials, after Huo and Kim (Chem. Phys. Lett. 319, 576). Ionisation from those cores is left out.", "on_G₀W₀'s_levels": "The same sum, on ωB97X-D3(BJ)'s orbitals in that basis, with their binding energies from PySCF's G₀W₀ (density-fitted, by analytic continuation), and with no level moved. Each estimates a band of the photoelectron spectrum, without spin–orbit coupling, though beyond about 20 eV a real band often breaks up into satellites. Levels that DFT puts deeper than 40 eV only keep DFT's energies, and are marked so. A level's make-up is Löwdin's, in the free atoms' orbitals. Each spin has levels of its own, which only roughly stand for the ion's multiplets.", "dipole_and_polarisability": "ωB97M-V without its VV10 term, in PySCF, with all electrons in x2c-TZVPPall and diffuse functions. The polarisability is the electronic part alone, from the dipole in small static fields."}, "checks_against_measurements": ["On 1 measured peak cross section of a transition metal's compound, BEB on Hartree–Fock's levels is off by 0.30 Å² (2.0%), but that is too few to judge. BEB on G₀W₀'s levels is off by 9.7%.", "The rates, and the cross sections away from the peak, aren't checked.", "On 23 measured first photoelectron bands of transition metals' compounds (mostly closed shells), G₀W₀ is off by a mean of 0.25 eV (2.6%) and at most 0.7 eV, which passes the limit of 5% that was set beforehand. Their deeper levels aren't checked.", "On 16 measured polarisabilities (of hydrides, halides, three metallocenes and OsO4), ωB97M-V is off by a mean of 0.31 Å³ (3.6%), which passes the limit of 6% that was set beforehand, as do its trends. It had no case like this one, so this counts as unchecked."], "vertical_ionisation_energy_eV": {"ωB97M-V": 5.77, "PBE0-D3(BJ)": 5.69, "r²SCAN-D4": 5.75, "B2GP-PLYP-D3(BJ)": 5.82}, "Hartree–Fock_orbitals_[binding_eV,kinetic_eV,electrons]": [[6.4, 43.4, 1, "moved to the ionisation energy"], [7.9, 45.8, 1], [8.2, 35.9, 1], [8.3, 31.1, 1], [8.6, 30.0, 2], [8.7, 46.8, 1], [9.1, 47.4, 1], [9.5, 33.6, 1], [9.8, 33.4, 2], [10.0, 33.3, 1], [12.8, 29.8, 2], [13.1, 33.7, 4], [13.4, 35.0, 5], [13.6, 33.1, 1], [14.0, 29.4, 2], [14.3, 34.7, 4], [14.8, 30.2, 4], [14.9, 33.5, 5], [15.1, 32.8, 1], [15.8, 29.6, 4], [16.4, 25.4, 2], [17.0, 23.5, 2], [18.4, 30.2, 4], [19.5, 32.2, 4], [20.2, 35.1, 4], [23.0, 36.0, 4], [25.8, 40.5, 7], [26.1, 40.6, 1], [28.5, 36.3, 4], [31.4, 40.1, 2], [32.0, 37.4, 2], [47.2, 49.6, 3], [50.7, 49.1, 3], [78.8, 32.8, 1], [81.4, 32.4, 1], [305.5, 435.9, 28]], "BEB_cross_section_Å²": {"8 eV": 0.445, "10 eV": 1.81, "12 eV": 3.88, "15 eV": 7.37, "20 eV": 15.1, "30 eV": 26.5, "50 eV": 35.9, "70 eV": 37.8, "100 eV": 36.6, "200 eV": 28.9, "500 eV": 16.9, "1000 eV": 10.2}, "its_peak": {"eV": 72, "Å²": 37.8}, "BEB_rate_coefficient_for_Maxwellian_electrons_m³_per_s": {"kT = 2 eV": {"value": 2.4e-15, "with_the_methods'_highest_and_lowest_ionisation_energies": [2.3e-15, 2.4e-15]}, "kT = 3 eV": {"value": 1.3e-14, "with_the_methods'_highest_and_lowest_ionisation_energies": [1.2e-14, 1.3e-14]}, "kT = 5 eV": {"value": 6.2e-14, "with_the_methods'_highest_and_lowest_ionisation_energies": [6.2e-14, 6.3e-14]}, "kT = 10 eV": {"value": 2.8e-13, "with_the_methods'_highest_and_lowest_ionisation_energies": [2.8e-13, 2.8e-13]}}, "on_G₀W₀'s_levels": {"G₀W₀_levels_[binding_eV,kinetic_eV,electrons,make-up]": [[5.6, 43.8, 1, "79% Mo 4d, 20% C 2p"], [6.4, 45.4, 1, "82% Mo 4d"], [6.6, 47.7, 1, "81% Mo 4d"], [6.8, 47.4, 1, "81% Mo 4d"], [8.2, 33.0, 2, "90% C 2p"], [8.4, 31.2, 2, "97% C 2p"], [9.2, 36.4, 1, "70% C 2p, 23% Mo 4d"], [9.4, 36.1, 2, "70% C 2p, 24% Mo 4d"], [9.6, 35.9, 1, "71% C 2p, 25% Mo 4d"], [12.0, 34.1, 8, "72% C 2p, 25% H 1s"], [12.3, 35.2, 3, "73% C 2p, 24% H 1s"], [12.5, 33.8, 1, "75% C 2p, 22% H 1s"], [12.9, 32.0, 2, "71% C 2p, 26% H 1s"], [12.9, 34.4, 4, "75% C 2p, 20% H 1s"], [13.4, 28.4, 2, "80% C 2p"], [13.5, 34.0, 6, "72% C 2p, 23% H 1s"], [13.6, 33.5, 2, "70% C 2p, 24% H 1s"], [14.4, 30.2, 4, "70% C 2p, 22% H 1s"], [15.1, 26.0, 2, "68% C 2p, 27% H 1s"], [15.6, 24.1, 2, "67% C 2p, 26% H 1s"], [16.5, 31.8, 4, "62% C 2p, 20% H 1s"], [17.4, 31.7, 4, "52% C 2p, 26% H 1s"], [17.8, 35.7, 4, "51% C 2p, 24% C 2s"], [20.3, 36.9, 4, "38% C 2s, 31% C 2p"], [22.1, 41.4, 8, "53% C 2s, 29% C 2p"], [24.5, 37.0, 4, "58% C 2s"], [26.6, 39.3, 4, "64% C 2s, 22% C 2p"], [42.8, 50.2, 2, "98% Mo 4p", "DFT's"], [44.1, 49.3, 3, "97% Mo 4p", "DFT's"], [45.3, 48.8, 1, "94% Mo 4p", "DFT's"], [70.9, 33.0, 2, "95% Mo 4s", "DFT's"], [279.6, 435.5, 28, "99% C 1s", "DFT's"]], "BEB_cross_section_Å²": {"8 eV": 1.09, "10 eV": 3.15, "12 eV": 5.49, "15 eV": 10.7, "20 eV": 20.1, "30 eV": 33.1, "50 eV": 42.9, "70 eV": 44.4, "100 eV": 42.6, "200 eV": 33.2, "500 eV": 19.2, "1000 eV": 11.6}, "its_peak": {"eV": 68, "Å²": 44.4}, "BEB_rate_coefficient_for_Maxwellian_electrons_m³_per_s": {"kT = 2 eV": 3.8e-15, "kT = 3 eV": 1.9e-14, "kT = 5 eV": 8.6e-14, "kT = 10 eV": 3.6e-13}, "agreement": "Its first level, at 5.58 eV, is 3% below ωB97M-V's vertical ionisation energy. Its peak is 18% above that on Hartree–Fock's levels, and its rate at kT = 3 eV is 49% above theirs."}, "in_ωB97M-V": {"dipole_moment_D": 0.89, "mean_polarisability_Å³": 27.6}, "atoms_in_ωB97X-D3(BJ)_Å": "Mo 0.000 0.000 0.000; C -1.031 1.579 -1.327; C -0.992 2.135 -0.017; C -2.172 2.572 0.813; C -3.413 1.695 0.651; C 0.377 2.235 0.368; C 1.194 1.754 -0.709; C 0.312 1.342 -1.767; H -1.933 1.376 -1.903; H -2.420 3.613 0.542; H -1.865 2.601 1.871; H -3.188 0.647 0.903; H -3.787 1.715 -0.384; H -4.229 2.042 1.305; H 0.733 2.634 1.318; H 2.283 1.763 -0.743; H 0.608 0.977 -2.749; C -0.894 -2.116 0.044; C -0.762 -1.726 1.408; C -1.887 -1.627 2.406; C -1.730 -0.496 3.421; C 0.618 -1.481 1.655; C 1.352 -1.729 0.449; C 0.409 -2.128 -0.559; H -1.832 -2.381 -0.444; H -2.836 -1.512 1.856; H -1.963 -2.591 2.940; H -1.638 0.477 2.913; H -0.830 -0.633 4.040; H -2.596 -0.451 4.100; H 1.048 -1.168 2.606; H 2.435 -1.684 0.338; H 0.643 -2.446 -1.574", "run_times": ["ωB97X-D3(BJ) relaxations of a neutral species, with its vibrations, and its single points in four functionals and with spin–orbit coupling, and its ions at that structure, its Hartree–Fock orbitals and its dipole in small fields, in PySCF (33 atoms): 5,657 s on 16 vCPUs (AMD EPYC).", "ωB97X-D3(BJ) single points of a neutral and its cation, with the neutral's Hartree–Fock orbitals and G0W0 levels, in PySCF (33 atoms): 1,061 s on 32 vCPUs (AMD EPYC)."]}